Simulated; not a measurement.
{"formula": "CaFe4As3", "space_group": "Pnma", "property": "relaxed structure and formation energy", "method": {"name": "r²SCAN", "program": "dft", "known_error": "On magnetic metals in our tests, it missed measured formation enthalpies by 0.08 eV per atom and volumes by 2% on average. Its competing phases and elements may have used any of our builds. Put on one zero, their energies agreed within 0.13 meV per atom in nine of ten, but about one magnetic run in fifty ended in another state."}, "notes": ["A learned potential took the relaxation's first steps, and DFT finished it. No distortion of lower symmetry was looked for, except any that an order of spins or orbitals brings, so the crystal may be unstable against one.", "The hull is built from a list of measured and predicted phases of these elements, in the same method. Most of those were relaxed by a learned potential and then loosely by DFT, which in a few left the potential's cell as it was.", "In our tests the cohesive energies of 22 transition metals missed by 0.4 eV per atom on average, and a compound carries its elements' errors in proportion.", "The states at the Fermi level are averaged over about 0.1 eV.", "A label such as Fe1 counts that element's sites, in the structure's order.", "Our list of phases has no other structure of this formula, so none was compared.", "r²SCAN puts the magnetic metals Cr, Fe and Co too low in energy beside many of their compounds, so one that has been made can seem unstable, most of all where that element is among its competing phases. In our tests, the formation energies of CoSb, Co₂P, Zr₂Co, HfCo₂, FeGe, FeSi and Cr₃Si lay about 0.1 to 0.2 eV per atom above measured ones, but those of Pt's alloys with Cr or Fe (CrPt₃, FePt, FePt₃ and Fe₃Pt) lay about as far below.", "In square sheets of Fe in tetrahedra, r²SCAN gives moments that are too large, and often a gap. Real crystals with such sheets are mostly metals, with smaller moments or, as in FeSe and LiFeAs, no magnetic order.", "r²SCAN can give a metal moments that are too large, or that the real one lacks, and can choose the wrong order."], "values": {"formation_energy_eV_per_atom": -0.394, "energy_above_hull_meV_per_atom": 5, "cohesive_energy_eV_per_atom": 4.06, "band_gap_eV": 0.0, "states_at_fermi_level_per_eV_per_atom": 0.49, "unenhanced_sommerfeld_coefficient_mJ_per_K2_per_mol_of_atoms": 1.16, "density_g_per_cm3": 6.11, "volume_Å3_per_atom": 16.59, "magnetic_order": "antiferromagnetic", "kind_of_order_is_decided_in_this_method": true, "net_moment_μB_per_formula_unit": 0.0, "dimensions_of_bonding": 3, "is_polar": false, "nearest_neighbours_Å": {"Fe–As": 2.4, "Ca–As": 2.97}, "neighbours": {"Ca": "7 As at 2.97 to 3.16 Å", "Fe1": "4 As (1 at 2.40, 2 at 2.42 and 1 at 2.43 Å) and 4 Fe (2 at 2.67 and 2 at 3.03 Å) [FeAs₄ tetrahedron, angles 97 to 118°]", "Fe2": "4 As (1 at 2.46, 1 at 2.51 and 2 at 2.54 Å) and 5 Fe (1 at 2.56, 2 at 2.59 and 2 at 2.67 Å) [FeAs₄ tetrahedron, angles 99 to 118°]", "Fe3": "4 As (1 at 2.47 and 3 at 2.55 Å) and 7 Fe (3 at 2.52, 2 at 2.59 and 2 at 2.90 Å)", "Fe4": "5 As (1 at 2.47, 2 at 2.52 and 2 at 2.62 Å) and 6 Fe (2 at 2.52 to 2.56 and 4 at 2.90 to 3.03 Å)", "As1": "7 Fe at 2.40 to 2.62 Å and 2 Ca at 3.10 Å", "As2": "6 Fe at 2.43 to 2.54 Å and 2 Ca at 2.97 Å", "As3": "4 Fe (2 at 2.42, 1 at 2.47 and 1 at 2.51 Å) and 3 Ca (2 at 3.00 and 1 at 3.16 Å)"}, "shortest_distances_of_other_pairs_Å": {"Ca–Fe": 3.32, "Ca–Ca": 3.88}, "lowest_mixture_of_other_formulas": [{"formula": "CaFeAs2", "space_group": "P2_1/m", "share_of_atoms": 0.5, "formation_energy_eV_per_atom": -0.736, "structure_is_from": "our own calculations"}, {"formula": "Fe14As", "space_group": "P-1", "share_of_atoms": 0.288, "formation_energy_eV_per_atom": -0.029, "structure_is_from": "our own calculations"}, {"formula": "FeAs", "space_group": "Pnma", "share_of_atoms": 0.211, "formation_energy_eV_per_atom": -0.105, "structure_is_from": "the Materials Project"}], "energy_above_that_mixture_meV_per_atom": 5}, "measured": ["Measured at an unlisted temperature: a = 11.895 Å, b = 3.743 Å and c = 11.610 Å (Todorov et al., Journal of the American Chemical Society, 2009; COD 4104228). The relaxed volume is 2.7% larger. In the measured cell, the relaxed fractional coordinates put every atom within 0.26 Å of its measured place. One Fe atom's 4 nearest As in the measured crystal lie at a mean of 2.42 Å, and in the relaxed one the same atoms lie at a mean of 2.53 Å. Either the calculation or the measurement may be at fault, since published coordinates are often much less sure than the cell.", "The measured magnetic order is antiferromagnetic, at low temperature (quoted by Lei et al., arXiv:1110.3039, 2011).", "The measured Néel temperature is 88 K, from the resistivity and thermal conductivity, on a single crystal (Kim et al., arXiv:1106.0480, 2011).", "A real order can be non-collinear, or repeat over a longer distance than any of the few arrangements that are calculated.", "Measured: volume 15.99 Å³/atom (100 K, diffraction).", "Measured: volume 16.15 Å³/atom (293 K, diffraction).", "Measured: volume 16.00 Å³/atom (80 K, diffraction)."], "structure": {"cell": {"a": 11.844, "b": 3.875, "c": 11.566}, "sites": [["Ca", "4c", 0.1538, 0.25, 0.0766], ["Fe", "4c", 0.1949, 0.25, 0.7927], ["Fe", "4c", 0.1781, 0.25, 0.383], ["Fe", "4c", 0.4368, 0.25, 0.9741], ["Fe", "4c", 0.4739, 0.25, 0.1884], ["As", "4c", 0.1422, 0.25, 0.5921], ["As", "4c", 0.3981, 0.25, 0.7639], ["As", "4c", 0.39, 0.25, 0.3837]], "relaxed_in": "r²SCAN", "before_relaxation": {"source": "a measured one from the Crystallography Open Database", "space_group": "Pnma", "cell": {"a": 11.895, "b": 3.743, "c": 11.61}, "sites": [["Ca", "4c", 0.159, 0.25, 0.0697], ["Fe", "4c", 0.1808, 0.25, 0.7763], ["Fe", "4c", 0.1945, 0.25, 0.3764], ["Fe", "4c", 0.4339, 0.25, 0.9627], ["Fe", "4c", 0.4766, 0.25, 0.1852], ["As", "4c", 0.1338, 0.25, 0.577], ["As", "4c", 0.3833, 0.25, 0.7635], ["As", "4c", 0.3988, 0.25, 0.3785]]}}, "notes_on_the_results": {"notes": ["Through its 7 As, Ca shares faces with 2 Ca and 1 Fe, edges with 2 Ca and 8 Fe, and corners with 19 Fe. Through its 4 to 5 As, each Fe shares a face with 0 to 1 Ca, edges with 1 to 3 Ca and 4 to 8 Fe, and corners with 3 to 6 Ca and 9 Fe (Fe–As–Fe 83 to 155°).", "The formation energy is relative to fcc Ca, ferromagnetic bcc Fe and black As (not its usual form).", "The relaxed crystal is itself among the listed phases, one from the Materials Project, and the Materials Project or the COD lists a sample in its space group."]}, "run_times": {"relaxation_and_ground_state": ["The learned potential PET-OMat, first guess at the structure, which DFT may not use (32 atoms): 9 s on 4 vCPUs (Intel Xeon).", "r²SCAN single point (32 atoms, 20 k-points, spin-polarised): 61 s on 4 vCPUs (AMD EPYC).", "r²SCAN single point, 101 runs: from 19 s (32 atoms, 90 k-points, spin-polarised, light settings) to 2.0 min (32 atoms, 96 k-points, spin-polarised, light settings) on 16 vCPUs (AMD EPYC), summing to 1.7 h.", "r²SCAN relaxation, 8 runs (spin-polarised): from 59 s (32 atoms, 90 k-points, 8 steps) to 4.4 min (64 atoms, 54 k-points, 7 steps) on 16 vCPUs (AMD EPYC), summing to 17 min.", "r²SCAN single point with band energies (32 atoms, 162 k-points, bands at 118 k-points, spin-polarised): 2.9 min on 16 vCPUs (AMD EPYC).", "Together these used 32 vCPU-hours."]}}